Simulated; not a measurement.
{"formula": "Cs2NaTiF6", "space_group": "C2/m", "property": "dielectric response", "method": {"name": "r²SCAN+U (U = 1.4 eV on Ti) finite displacements for the vibrations and the Born charges, by forces and Berry phases, and HSE06 perturbation theory for the electronic permittivity, at 0 K, in its magnetic order", "program": "dft", "known_error": "In our tests of this method on magnetic insulators in which HSE06 gave a value, most of them with a U, the electronic permittivity was typically 5% from the measured one (12 crystals, whose mean errors reached 10%), and the static one typically 7% (15, many measured at room temperature, whose mean errors reached 21%)."}, "notes": ["Perturbation theory here doesn't take r²SCAN with spin, so the electronic permittivity is HSE06's, on the same structure.", "The indices and the reflectance, at normal incidence, hold well below the gap and above the vibrations, and the polarisability is by Clausius and Mossotti's relation. A single permittivity is a mean over directions, and the single index and the reflectance follow from the mean electronic permittivity. The principal indices are listed lowest first, and the birefringence is their spread.", "Tensors have x along a and y in the plane of a and b, and a Born tensor is that of the atom at its site's listed position, with a row for each direction of the field. An element's sites are numbered in the structure's order.", "The listed frequencies are harmonic, at Γ and transverse, with each degenerate set given once, and a negative one is imaginary. Stability away from Γ wasn't calculated.", "The remaining notes are on the crystal's structure and ground state.", "In our tests on five chlorides and bromides, the gap in r²SCAN with a U was up to 1.5 eV too narrow. We have tested no fluoride, whose gap may be several eV too narrow.", "r²SCAN+U can choose the wrong magnetic order, or give one to a crystal that really has none.", "A U can give moments to a compound with one d electron that really has none, as it does the metal SrVO₃, and VO₂, whose ions really pair.", "With a U, an order of the d orbitals can distort a crystal far more than it really does."], "caution": "Some of these results are doubtful; see the notes after them.", "values": {"static_permittivity": null, "electronic_permittivity": 2.21, "ionic_permittivity": null, "refractive_index": 1.49, "principal_refractive_indices": [1.486, 1.489, 1.489], "birefringence": 0.004, "reflectance_below_the_gap": 0.038, "electronic_polarisability_Å3_per_formula_unit": 12.1, "static_permittivity_tensor": null, "electronic_permittivity_tensor": [[2.22, 0, 0], [0, 2.22, 0], [0, 0, 2.21]], "born_charges_e": [{"site": "Cs1", "mean": 1.34, "tensor": [[1.36, 0, 0], [0, 1.34, 0], [0, 0, 1.31]]}, {"site": "Cs2", "mean": 1.36, "tensor": [[1.38, 0, -0.01], [0, 1.38, 0], [-0.01, 0, 1.33]]}, {"site": "Na", "mean": 1.13, "tensor": [[1.09, 0, 0], [0, 1.09, 0], [0, 0, 1.19]]}, {"site": "Ti1", "mean": 3.22, "tensor": [[3.14, 0, -0.08], [0, 3.33, 0], [-0.09, 0, 3.19]]}, {"site": "Ti2", "mean": 3.25, "tensor": [[3.14, 0, 0.06], [0, 3.41, 0], [0.06, 0, 3.21]]}, {"site": "F1", "mean": -1.17, "tensor": [[-1.37, 0, -0.32], [0, -1.0, 0], [-0.33, 0, -1.14]]}, {"site": "F2", "mean": -1.18, "tensor": [[-1.37, 0, 0.45], [0, -1.02, 0], [0.36, 0, -1.15]]}, {"site": "F3", "mean": -1.17, "tensor": [[-1.06, -0.19, 0.18], [-0.19, -1.29, 0.29], [0.2, 0.31, -1.17]]}, {"site": "F4", "mean": -1.19, "tensor": [[-1.06, 0.19, -0.24], [0.18, -1.29, 0.38], [-0.2, 0.33, -1.2]]}], "infrared_active_frequencies_cm-1": [54, 55, 63, 79, 91, 94, 103, 107, 135, 145, 153, 154, 167, 189, 197, 200, 203, 231, 247, 249, 272, 275, 282, 296, 454, 461, 473, 482, 491, 538], "permittivity_that_each_adds": null, "other_optical_frequencies_cm-1": [-91, 50, 54, 59, 70, 73, 77, 86, 86, 89, 101, 117, 125, 184, 191, 196, 207, 217, 222, 237, 243, 243, 277, 385, 400, 502, 517], "highest_polar_longitudinal_frequency_cm-1": 559}, "structure": {"cell": {"a": 10.914, "b": 6.316, "c": 10.804, "beta": 109.77}, "sites": [["Cs", "4i", 0.1311, 0, 0.3817], ["Cs", "4i", 0.2797, 0, 0.8464], ["Na", "4i", 0.406, 0, 0.2096], ["Ti", "2a", 0, 0, 0], ["Ti", "2d", 0, 0.5, 0.5], ["F", "4i", 0.1903, 0, 0.1109], ["F", "4i", 0.3935, 0, 0.6194], ["F", "8j", 0.037, 0.2274, 0.8918], ["F", "8j", 0.1073, 0.28, 0.6159]], "relaxed_in": "r²SCAN+U (U = 1.4 eV on Ti)", "starting_structure": "a calculated one from the Materials Project"}, "ground_state": {"method": "r²SCAN+U", "program": "dft", "energy_above_hull_meV_per_atom": 0, "magnetic_order": "ferromagnetic", "kind_of_order_is_decided_in_this_method": false}, "notes_on_the_results": {"notes": ["The static permittivity is too unsure to count as a result. A vibration at Γ is imaginary, at 91i cm⁻¹, so in r²SCAN+U the crystal would distort, unless zero-point motion or heat holds it. The ions' response holds only at a minimum. Moving the atoms along the vibration at 91i cm⁻¹ would lower the space group to P-1. As calculated, the static permittivity would be 6.71 along b, and from 6.37 to 7.41 in the plane of a and c, with a mean of 6.83.", "The lowest optical vibration's kinetic energy is 80% F and 10% Na, and the highest one's 52% F and 46% Ti.", "By site, the lowest vibration's kinetic energy is 68% F4 and 10% Na.", "The structure's symmetry forbids piezoelectricity.", "For comparison, the crystal was relaxed again and calculated wholly in PBEsol, with a U of 4 eV on Ti. Its volume there is 0.2% smaller. Its gap on the k-mesh is then 3.08 eV. That gives a mean electronic permittivity of 2.36 and a static one of 8.47, with the lowest vibration at 22 cm⁻¹. That relaxation, and any run in PBEsol with phonons or Berry phases, count in this record's times, but not in its values.", "The remaining notes are on the crystal's structure and ground state.", "The crystal's relaxation began in space group R-3m with 20 atoms in the primitive cell, and didn't keep that symmetry.", "The magnetic order is undecided, since the lowest states are too close to rank with confidence."]}, "run_times": {"this_property": ["r²SCAN+U finite-difference Γ-point phonons with their ground state (20 atoms, 63 k-points, spin-polarised): 44 min on 16 vCPUs (Intel Xeon).", "r²SCAN+U single point with Berry-phase polarisation, 37 runs (20 atoms, 5×5×5 k-mesh, spin-polarised): 19 s to 2.8 min each on 16 vCPUs (Intel Xeon), summing to 57 min.", "HSE06 single point (20 atoms, 15 k-points, spin-polarised): 3.0 min on 16 vCPUs (Intel Xeon).", "HSE06 DFPT permittivity and Born charges with their ground state (20 atoms, 15 k-points, further k-points of its own for the field's response, spin-polarised): 5.1 min on 32 vCPUs (Intel Xeon).", "PBEsol+U single point, 4 runs (20 atoms, spin-polarised): from 11 s (18 k-points, light settings) to 26 s (30 k-points) on 4 vCPUs (AMD EPYC), summing to 72 s.", "PBEsol+U search for the lowest filling of the orbitals, 2 runs (20 atoms, 9 k-points, spin-polarised, light settings): 14 to 73 s each on 4 vCPUs (AMD EPYC).", "PBEsol+U relaxation, 2 runs (20 atoms, spin-polarised): 22 s (108 k-points, 2 steps) and 25 s (30 k-points, 8 steps) on 16 vCPUs (AMD EPYC).", "PBEsol+U single point with band energies, 2 runs (20 atoms, 108 k-points, spin-polarised): 14 s (bands at 5 k-points) and 23 s (bands at 69 k-points) on 16 vCPUs (AMD EPYC).", "PBEsol+U DFPT Γ-point phonons, permittivity and Born charges with their ground state (20 atoms, 30 k-points, spin-polarised): 21 min on 16 vCPUs (Intel Xeon).", "Together these used 37 vCPU-hours."]}}